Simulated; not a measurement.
{"material": "amorphous Zn₄₆Sn₂₃In₁₇W₁₄ oxide", "nominal_atomic_percent": {"In": 6.55, "O": 61.46, "Sn": 8.86, "W": 5.39, "Zn": 17.73}, "how_its_cells_were_made": "The learned potential PET-MAD-S 1.6 cooled 6 melts of about 99 atoms (starting temperature 3100 to 3600 K) at 69 to 79 K/ps, with its pressure corrected to DFT's, to 45% of their starting temperature, and then to 300 K in a few ps. VASP, in r²SCAN+rVV10 without spin, then relaxed each glass's atoms and volume at 0 K. Springs kept the hot anions from pairing. So fast a quench leaves more disorder than a real glass has, and the composition may really crystallise or unmix.", "cell": "Number 6 of 6. One cell's values scatter about the glass's.", "atoms_in_the_cell": {"In": 6, "O": 59, "Sn": 9, "W": 5, "Zn": 17}, "structure": {"method": "A learned potential's quench, last relaxed in r²SCAN+rVV10 by our DFT code.", "cubic_cell_side_angstrom": 10.75, "positions_angstrom": {"In": [[6.21, 10.69, 3.52], [4.38, 6.3, 10.26], [4.13, 5.84, 4.43], [0.77, 5.31, 4.79], [5.88, 0.54, 0.26], [0.24, 4.18, 10.11]], "O": [[8.82, 6.61, 8.98], [2.35, 0.69, 5.84], [5.29, 0.59, 7.13], [8.94, 5.42, 0.63], [0.68, 7.12, 7.76], [2.66, 9.16, 3.01], [1.51, 3.38, 8.39], [1.86, 10.71, 0.79], [4.01, 3.13, 6.03], [0.18, 9.79, 4.27], [6.09, 6.58, 9.1], [3.34, 3.81, 3.28], [9.33, 8.46, 6.59], [6.82, 1.52, 9.36], [5.88, 4.58, 4.4], [9.86, 1.4, 2.93], [6.04, 9.78, 9.6], [8.15, 0.31, 7.49], [7.99, 6.12, 3.37], [8.75, 3.63, 3.77], [4.45, 7.09, 6.1], [6.59, 3.48, 1.78], [6.57, 8.88, 7.05], [9.63, 3.67, 8.62], [1.84, 8.09, 5.39], [10.59, 7.0, 3.87], [5.24, 6.92, 2.99], [1.79, 1.42, 2.99], [10.04, 1.64, 6.01], [3.9, 4.87, 0.92], [4.19, 1.65, 0.91], [1.54, 2.87, 0.5], [0.52, 10.01, 7.61], [0.35, 8.5, 1.83], [7.19, 4.23, 9.65], [9.9, 10.74, 0.65], [3.14, 8.93, 8.08], [9.48, 2.65, 0.63], [0.7, 8.62, 9.94], [4.36, 1.11, 3.79], [9.77, 4.82, 5.91], [3.28, 5.93, 8.51], [3.13, 0.49, 9.22], [1.11, 5.7, 0.36], [4.33, 3.32, 8.89], [4.97, 9.94, 1.86], [7.09, 1.58, 4.43], [9.16, 9.09, 9.4], [3.53, 8.08, 0.2], [2.36, 6.39, 3.29], [0.39, 4.39, 2.86], [7.25, 0.66, 1.78], [7.17, 3.35, 6.59], [7.53, 6.35, 6.35], [1.2, 3.26, 5.29], [7.22, 9.01, 3.96], [8.5, 8.24, 1.07], [6.47, 6.45, 0.77], [2.42, 5.46, 6.08]], "Sn": [[2.8, 2.24, 4.62], [2.53, 9.49, 9.96], [2.68, 7.28, 7.09], [7.81, 4.87, 5.05], [3.12, 4.14, 7.55], [8.13, 2.34, 2.35], [2.1, 4.89, 1.87], [3.27, 0.26, 2.23], [0.4, 1.47, 1.42]], "W": [[7.63, 5.87, 10.19], [6.56, 10.41, 7.98], [10.01, 8.99, 0.48], [10.32, 8.58, 8.04], [1.09, 8.38, 3.78]], "Zn": [[9.62, 5.57, 2.45], [5.92, 6.97, 7.28], [7.18, 7.74, 2.53], [5.74, 2.76, 5.22], [7.78, 8.15, 5.51], [0.07, 2.99, 7.12], [3.07, 2.24, 10.05], [0.5, 0.17, 5.85], [6.12, 3.06, 8.27], [8.16, 1.65, 6.07], [6.35, 5.29, 2.44], [4.08, 8.08, 2.08], [3.33, 0.11, 7.33], [10.39, 2.63, 4.3], [4.68, 3.27, 1.87], [9.13, 5.41, 7.57], [8.42, 2.53, 9.74]]}}, "density": {"method": "The volume that VASP's r²SCAN+rVV10 gave after the learned potential's quench.", "known_error": "It was 4% from the measured density (root mean square) in 45 oxide glasses and dense films.", "g_per_cm3": 6.32}, "thermal_conductivity": {"method": "Calculated by the harmonic theory of Allen and Feldman, in r²SCAN+rVV10 without spin, by our plane-wave PAW DFT code. That relaxed the cell's atoms again at its volume, to 0.003 eV/Å, and found its force constants by perturbation theory, at 500 eV and Γ. They were interpolated to 4×4×4 wavevectors, with the long-ranged forces of the Born charges. A mode's diffusivity sums its couplings to the others by the heat flux, and we gave that sum's delta function a Gaussian's standard deviation of 1 meV, which is four spacings of the lower half of the modes. The modes have Bose–Einstein statistics, and the structure is frozen at every temperature. Anharmonicity, the long free paths of sound waves, any electrons' heat and a film's interfaces are left out.", "known_error": "It usually reads low, and it failed its check on films. For about 55 bulk oxide glasses at room temperature, it gave a median 0.8 of the measured value, and 0.65 to 1.1 for eight in ten. About a quarter of those were measured as diffusivities, which we multiplied by our own heat capacities. For 19 oxide and nitride films the median was 0.8 too, but that range was 0.5 to 1.6, and it predicted the changes between one laboratory's films no better than assuming none. In–Zn and In–Ga–Zn oxides read 0.45 to 0.75, and no oxide of Hf or Zr could be checked. Other temperatures are nearly unchecked, and the cold values can be much lower still, as Si₃N₄'s was at 100 K.", "at_300_k_w_per_m_k": 0.689, "along_x_y_and_z_at_300_k_w_per_m_k": [0.712, 0.599, 0.755], "by_temperature_w_per_m_k": {"100 K": 0.413, "150 K": 0.527, "200 K": 0.602, "250 K": 0.653, "300 K": 0.689, "400 K": 0.732, "500 K": 0.756, "600 K": 0.771}}, "dielectric_response": {"method": "Perturbation theory in r²SCAN+rVV10 by our DFT code, on a shifted 2×2×2 mesh, with the ions' part from the harmonic modes at Γ. One soft mode can dominate that part in a cell.", "known_error": "These weren't themselves checked against measurements. In 356 oxide cells both constants were a median 2% above those of a method in VASP, whose static constant erred by about 25% against measured oxides. That one was 1.6 to 1.8 times too high for five of nine films with much La or Zr, and only 0.4 to 0.6 of the four highest measured constants, those of Nb₂O₅, SrTa₂O₆, LaLuO₃ and a bismuth borate.", "electronic_dielectric_constant": 4.14, "static_dielectric_constant": 16.1, "mean_born_charges_e": {"In": 3.23, "O": -2.06, "Sn": 4.05, "W": 5.48, "Zn": 2.24}}, "run_times": ["r²SCAN+rVV10 relaxation, perturbation theory with a field and Allen–Feldman sums in our DFT code (96 atoms): 394 s on 16 vCPUs (AMD EPYC)."]}